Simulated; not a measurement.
{"formula": "Pd2O3", "space_group": "Cmmm", "property": "plasma frequency and Fermi velocity", "method": {"name": "r²SCAN", "program": "The DFT code and BoltzTraP2 26.3.1", "known_error": "In our tests on 28 metals, its plasma frequencies missed the measured ones by 13% in the median and were mostly too high, most of all in the magnets Fe and FeSn, at 1.7 and 2.6 times the measured."}, "notes": ["BoltzTraP2 interpolated the bands from 784 irreducible k-points. The sums over the Fermi surface are at 300 K, without spin–orbit coupling. The plasma frequency is Drude's, unscreened. All electrons are taken to have one mean free path λ, which isn't calculated. Correlations that make electrons heavier are left out.", "These are the figures of the magnetic order that is given, and can change much with that order.", "The remaining notes are on the crystal's structure and ground state.", "Without a U, r²SCAN can turn an insulating oxide or halide with moments into a metal.", "r²SCAN can give a metal moments that are too large, or that the real one lacks, and can choose the wrong order."], "caution": "The crystal's structure or ground state is in some doubt; see the notes after the results.", "structure": {"cell": {"a": 7.366, "b": 10.049, "c": 3.07}, "sites": [["Pd", "2a", 0, 0, 0], ["Pd", "2b", 0.5, 0, 0], ["Pd", "4f", 0.25, 0.25, 0.5], ["O", "4j", 0, 0.1411, 0.5], ["O", "8p", 0.1993, 0.3716, 0]], "relaxed_in": "r²SCAN", "starting_structure": "a calculated one from the Open Quantum Materials Database"}, "values": {"plasma_frequency_eV": 1.99, "rms_fermi_velocity_1e5_m_per_s": 2.42, "resistivity_times_mean_free_path_1e-16_ohm_m2": 34.4, "lowest_plasma_frequency_eV": 1.46, "highest_plasma_frequency_eV": 2.35, "resistivity_times_mean_free_path_along_best_axis_1e-16_ohm_m2": 27.4, "resistivity_times_mean_free_path_along_worst_axis_1e-16_ohm_m2": 60.6, "spin_polarisation_of_current_percent": 9}, "ground_state": {"method": "r²SCAN", "program": "dft", "energy_above_hull_meV_per_atom": 0, "magnetic_order": "ferromagnetic", "kind_of_order_is_decided_in_this_method": false}, "notes_on_the_results": {"notes": ["The plasma frequency is 2.35 eV along a, 2.05 along c and 1.46 along b, with a root mean square of 1.99.", "The resistivity times λ is 27.4 × 10⁻¹⁶ Ω m² along a, 29.2 along c and 60.6 along b, with a harmonic mean of 34.4.", "The mean plasma frequency is 1.46 eV for the majority spin and 1.34 eV for the minority spin, which add in squares. In these sums the two spins have 0.10 and 0.19 states per eV and atom, with root-mean-square velocities of 3.01 and 2.03 × 10⁵ m/s. With one relaxation time, the current's spin polarisation is 9%, in favour of the majority spin.", "The remaining notes are on the crystal's structure and ground state.", "The magnetic order is undecided, since the lowest states are too close to rank with confidence."]}, "run_times": {"this_property": ["r²SCAN single point with band energies, 5 runs (10 atoms, 768 k-points, spin-polarised): from 21 s (bands at 120 k-points) to 34 s (bands at 784 k-points) on 16 vCPUs (AMD EPYC), summing to 2.1 min.", "BoltzTraP2, band interpolation and Boltzmann transport, 3 runs (10 atoms, 6 bands): from 5 s (120 irreducible k-points) to 8 s (784 irreducible k-points) on 4 vCPUs (AMD EPYC), summing to 18 s.", "Together these used 35 vCPU-minutes."]}}